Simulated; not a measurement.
{"formula": "Cu3Ga3SiSe8", "space_group": "P-4", "property": "point defect", "of": {"defect": "Sm on Cu's site", "site": ["Cu", "1a", 0, 0, 0]}, "method": {"name": "HSE06 supercell at one k-point, with the atoms held where r²SCAN left them after a search in PBEsol, and corrected for its size, with the 4f electrons of Sm held in the core, as many as Sm³⁺ has", "program": "VASP 6.6.1, with our DFT code for the band gap and the permittivities, and pydefect 0.10.1 for the correction", "known_error": "This sort of defect wasn't checked systematically, but donors' levels deeper than 0.1 eV were 0.3 eV from measured ones on average, and anion vacancies' 0.5 eV; any level at which the 4f shell of Sm gains or loses an electron is missing, and so is any charge that needs one."}, "notes": ["Only the nearest neighbours are listed, so longer bonds may be left out.", "The remaining notes are on the crystal's structure and ground state.", "r²SCAN puts Cu's and Ag's filled d levels too high, so such a compound's gap is typically 0.6 to 1.1 eV too narrow, and can close."], "caution": "Some of these results are doubtful; see the notes after them.", "values": {"host_band_gap_eV": 1.98, "stable_charges": [2, 0], "further_charges_may_be_stable": true, "transition_levels": [{"charges": "+2/0", "above_valence_band_eV": 1.58, "below_conduction_band_eV": 0.4}]}, "structure": {"cell": {"a": 5.612, "c": 10.688}, "sites": [["Cu", "1a", 0, 0, 0], ["Cu", "2g", 0, 0.5, 0.2611], ["Ga", "1c", 0.5, 0.5, 0], ["Ga", "2g", 0, 0.5, 0.7418], ["Si", "1b", 0, 0, 0.5], ["Se", "4h", 0.2479, 0.2488, 0.3895], ["Se", "4h", 0.247, 0.7483, 0.1297]], "relaxed_in": "r²SCAN", "starting_structure": "a calculated one from the Materials Project"}, "ground_state": {"method": "r²SCAN", "program": "our DFT code", "energy_above_hull_meV_per_atom": 6, "magnetic_order": "none"}, "notes_on_the_results": {"notes": ["Charges from +2 to 0 were calculated, in a supercell of 60 atoms whose images lie 11.2 Å apart. There, at one mean-value k-point, away from Γ, VASP relaxed 13 defect structures with PBEsol, and then, with r²SCAN, the best at each charge that the defect held. A relaxation stops, often at its first step in the second functional, once it is predicted to gain under 4 meV more in the first or 8 meV in the second, and that gain is counted. One that runs out of steps may have up to 50 meV left. The size correction (after Kumagai and Oba) uses a static permittivity of 10.4 to 11.1 by axis. Of two sites it is on the one that is lowest at a charge of +2, by 0.11 eV in PBEsol. Its other charges were started only there, and on another site its levels may differ.", "VASP then ran HSE06 on three of the defect's structures and on the perfect cell, with the atoms held. Those are the states that were stable in r²SCAN or might become so, and the hybrid hasn't tested any other charge. The valence-band top is the perfect cell's highest level, moved by r²SCAN's step from its k-point to the true top, and the gap of 2.0 eV is HSE06's by our DFT code.", "As the Fermi level rises through the gap, the defect's charge goes from +2 to 0. (+2/0) lies 1.58 eV above the valence-band top and 0.40 eV below the conduction-band bottom. It takes more than one electron at once (negative U), and there the charge +1 lies 0.10 eV higher. No negative state was found to be stable in the gap.", "Counting from the valence-band top, the study from r²SCAN's energies, in the same gap, has (+2/0) at 1.57 eV.", "At a charge of +2, it has 4 Se at 2.69 to 3.07 Å and 1 Cu at 3.17 Å, where Cu had 4 Se at 2.42 Å, and lies 0.9 Å off the site. At a charge of 0, it has 4 Se at 2.71 to 3.06 Å and 1 Ga at 2.90 Å, where Cu had 4 Se at 2.42 Å, and lies 0.8 Å off the site.", "The 4f electrons of Sm are held in the core, so any band edge, level or trapping that they would bring is left out. No run was made at a negative charge, since the search stops where PBEsol shows no level of the defect's own for more electrons, so such a state isn't ruled out."]}, "run_times": {"this_property": ["Our DFT code, r²SCAN single point (15 atoms, 36 k-points): 15 s on 4 vCPUs (Intel Xeon).", "Our DFT code, HSE06 single point with band energies (15 atoms, 75 k-points, bands at 2 k-points): 3.5 min on 16 vCPUs (AMD EPYC).", "Our DFT code, r²SCAN single point with band energies (15 atoms, 75 k-points, bands at 4 k-points): 22 s on 4 vCPUs (Intel Xeon).", "Our DFT code, r²SCAN DFPT Γ-point phonons, permittivity and Born charges with their ground state (15 atoms, 64 k-points, 216-point k-mesh for the density and further k-points of its own for the field's response): 3.0 min on 16 vCPUs (Intel Xeon).", "pydefect, finite-size charge corrections, 19 runs: 2 to 4 s each on 4 vCPUs (AMD EPYC), summing to 47 s.", "Its runs, timed or not, include those on the perfect crystal, and the semilocal search for the defect's structures."]}}